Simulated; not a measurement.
{"formula": "AgTaO2(SeO3)", "space_group": "Pbcm", "property": "large polarons", "method": {"name": "r²SCAN, by Fröhlich's model and Feynman's solution of it, from the band masses, the Born charges and the vibrations at Γ", "program": "dft", "known_error": "In our tests on six simple semiconductors and halides, the electrons' coupling lay within 20% of the value that follows from measurements in five (listed by Devreese, arXiv:cond-mat/0004497) and was half of it in CuCl (whose measured phonon we took from memory), and holes, edges of d or f bands and compounds of Pb, Bi or Po weren't tested."}, "notes": ["Spin–orbit coupling is left out. Where an edge is made of the levels of Ta or Se, other than s levels, it can change that carrier's mass severalfold, and the other values change with the mass.", "Masses are in electron masses, at the polar phonons' energy from each band edge, and α is the Fröhlich coupling. The model leaves out short-range forces, which can trap a carrier whatever its α.", "Here k is in the reciprocal vectors of the cell that is given.", "The remaining notes are on the crystal's structure and ground state.", "r²SCAN puts Cu's and Ag's filled d levels too high, so such a compound's gap is typically 0.8 to 1.5 eV too narrow, and can close."], "caution": "Some of these results are doubtful; see the notes after them.", "structure": {"cell": {"a": 3.862, "b": 21.504, "c": 5.514}, "sites": [["Ag", "4d", 0.0365, 0.0247, 0.25], ["Ta", "4d", 0.0854, 0.1891, 0.25], ["Se", "4d", 0.3907, 0.3883, 0.25], ["O", "4c", 0.1088, 0.25, 0], ["O", "4d", 0.4546, 0.4651, 0.25], ["O", "4d", 0.3981, 0.6776, 0.25], ["O", "8e", 0.0983, 0.1165, 0.5103]], "relaxed_in": "r²SCAN", "starting_structure": "a guess, made by putting other elements into another crystal's structure, and relaxing or resizing it with learned potentials"}, "values": {"electron_frohlich_coupling": null, "electron_polaron_binding_meV": null, "electron_polaron_mass_m_e": null, "hole_frohlich_coupling": null, "hole_polaron_binding_meV": null, "hole_polaron_mass_m_e": null, "mean_longitudinal_polar_phonon_meV": null}, "ground_state": {"method": "r²SCAN", "program": "dft", "energy_above_hull_meV_per_atom": 0, "magnetic_order": "none"}, "notes_on_the_results": {"notes": ["A vibration at Γ is imaginary, at 27i cm⁻¹, so the crystal would distort. That vibration's kinetic energy is 61% Ag, 26% O and 13% Ta.", "ε∞ is 4.35. What follows is for the undistorted crystal, and leaves out any vibration that stays imaginary with the long wave's own field. By the others, 1/ε∞ − 1/ε₀, as a mean over directions, is 0.182. The longitudinal polar modes that screen most lie between 29 and 103 meV. One mean stands for them only roughly. Of all this, only ε∞ counts as a value.", "Electrons, at Γ: the conductivity mass is 0.34, and α uses ⟨√m⟩² = 1.6. Summed over the polar modes, α is 3.47, and with a mean phonon of 64 meV the length √(ħ/2mω) is 6.1 Å. The polaron is bound by 233 meV, and its mass is 0.64. With the band's anisotropy, the coupling is taken to add to the polaron's mass as α = 3.01 would in a round band. By direction and band, the masses run from about 0.44 to 14 or more, so one mass stands for them only roughly. Another valley at a point near k = (0.49, 0, 0), 0.10 eV further from the gap, is left out. None of these numbers for the electrons counts as a value, since the crystal would distort, and since in some directions their band turns back short of the energy at which its mass is fitted, which can make the conductivity mass several times too light.", "Holes, at a point near k = (0, 0, 0.25): the conductivity mass is 4.4, and α uses ⟨√m⟩² = 8.4, over 2 bands. Summed over the polar modes, α is 8.00, and with a mean phonon of 63 meV the length √(ħ/2mω) is 2.7 Å. The polaron is bound by 613 meV, and its mass is 2000. With the band's anisotropy, the coupling is taken to add to the polaron's mass as α = 13.22 would in a round band. The bands' mixing, which is left out, would make the polaron heavier. By direction and band, the masses run from about 1.7 to 220 or more, so one mass stands for them only roughly. The polaron's binding and mass are unsure, since so strongly coupled a carrier may well trap itself and hop, which a large polaron's model doesn't describe. None of these numbers for the holes counts as a value, since the crystal would distort."]}, "run_times": {"this_property": ["r²SCAN DFPT Γ-point phonons, permittivity and Born charges with their ground state (32 atoms, 32 k-points, further k-points of its own for the field's response): 3.6 min on 16 vCPUs (Intel Xeon).", "r²SCAN single point with band energies, 2 runs (32 atoms, 20 k-points): 33 s (bands at 56 k-points) and 45 s (bands at 105 k-points) on 16 vCPUs (Intel Xeon).", "r²SCAN single point with band energies, 3 runs (32 atoms, 20 k-points, bands at 4 k-points): 27 to 38 s each on 4 vCPUs (Intel Xeon), summing to 1.7 min.", "Together these used 85 vCPU-minutes."]}}